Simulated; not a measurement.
{"formula": "La3FeAlS7", "space_group": "P6_3", "property": "electric field gradients and quadrupole couplings", "method": {"name": "r²SCAN", "program": "dft", "known_error": "In our tests on 74 crystals, none a known magnet or with a U, 83 quadrupole couplings lay typically 10% from the measured ones, but small ones can be far off, and in four salts with nearly degenerate d orbitals Fe's Mössbauer splittings were mostly 1.6 to 3 times too large."}, "notes": ["The gradients are for atoms at rest. Vzz is the tensor's principal value of largest size. A coupling is the size of eQVzz/h, for the isotope's tabulated quadrupole moment Q (Stone, IAEA, INDC(NDS)-0833, 2021). A site's number counts its element's sites in the structure's order.", "The remaining notes are on the crystal's structure and ground state.", "r²SCAN can choose the wrong magnetic order, or give one to a crystal that really has none."], "caution": "The crystal's structure or ground state is in some doubt; see the notes after the results.", "values": {"sites": {"La": {"Vzz_1e21_V_per_m2": 11.4, "asymmetry": 0.78, "isotope": "139La", "quadrupole_coupling_size_MHz": 56.9, "highest_NQR_line_MHz": 11.4}, "Fe": {"Vzz_1e21_V_per_m2": 15.4, "asymmetry": 0.1}, "Al": {"Vzz_1e21_V_per_m2": -0.4, "asymmetry": 0.2, "Vzz_axis": "along c (towards a neighbouring S)", "isotope": "27Al", "quadrupole_coupling_size_MHz": 1.43, "highest_NQR_line_MHz": 0.425}, "S1": {"Vzz_1e21_V_per_m2": 3.81, "asymmetry": 0.01, "isotope": "33S", "quadrupole_coupling_size_MHz": 6.39, "highest_NQR_line_MHz": 3.2}, "S2": {"Vzz_1e21_V_per_m2": -4.72, "asymmetry": 0.18, "isotope": "33S", "quadrupole_coupling_size_MHz": 7.92, "highest_NQR_line_MHz": 3.98}, "S3": {"Vzz_1e21_V_per_m2": 3.75, "asymmetry": 0.23, "isotope": "33S", "quadrupole_coupling_size_MHz": 6.3, "highest_NQR_line_MHz": 3.18}}}, "structure": {"cell": {"a": 10.192, "c": 6.09}, "sites": [["La", "6c", 0.1407, 0.3738, 0], ["Fe", "2a", 0, 0, 0.2925], ["Al", "2b", "1/3", "2/3", 0.421], ["S", "2b", "1/3", "2/3", 0.7849], ["S", "6c", 0.0872, 0.2284, 0.5486], ["S", "6c", 0.1014, 0.5815, 0.2765]], "relaxed_in": "r²SCAN", "starting_structure": "a calculated one from the Materials Project"}, "ground_state": {"method": "r²SCAN", "program": "dft", "energy_above_hull_meV_per_atom": 0, "magnetic_order": "antiferromagnetic", "kind_of_order_is_decided_in_this_method": false}, "notes_on_the_results": {"notes": ["By Löwdin's projections, Al's p orbital along the axis of Vzz holds 0.57 electrons, and the two across it 0.55 each on average. These counts move charge from anions to cations, so they compare only between sites with like neighbours, and to about 0.03 electron. In our tests an imbalance of under 0.2 electron followed the gradient poorly.", "The gradients are those of the magnetic state, whose order, uneven filling of the orbitals or slight distortion can give a site a gradient or an asymmetry that the structure's symmetry forbids. Where it makes a site's atoms differ, the largest is given. Vzz runs from +10.5 to +11.4 at La and from −4.72 to −3.34 at S2. An NQR line leaves out the hyperfine field of that order, which would split it.", "The remaining notes are on the crystal's structure and ground state.", "The magnetic order is undecided, since the states that were compared may fill their orbitals differently.", "A distortion to a lower symmetry strains the crystal by up to 0.6% and shifts atoms by up to 0.04 Å, which is averaged out in the structure that is given.", "Without a U, the gap in r²SCAN of a compound with moments on an open d shell can be several times too narrow."]}, "run_times": {"this_property": ["r²SCAN single point with electric field gradients (24 atoms, 80 k-points, spin-polarised): 1.9 min on 16 vCPUs (AMD EPYC).", "r²SCAN single point (24 atoms, 80 k-points, spin-polarised): 2.3 min on 16 vCPUs (AMD EPYC).", "Together these used 68 vCPU-minutes."]}}